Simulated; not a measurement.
{"material": "amorphous Ta₀.₆Hf₀.₄O₂.₃ on Ge₇Sn", "family": "amorphous insulators on silicon, germanium and other cubic channels", "design": {"channel": "Ge7Sn", "host": "Ta", "guest": "Hf", "share": 0.4, "nitrogen": 0}, "what": "one cell of amorphous Ta₀.₆Hf₀.₄O₂.₃", "formula": "Hf12Ta18O69", "method": "Quenched from the melt with the learned potential PET-MAD, which also gave the vibrations, and relaxed with its cell in r²SCAN (our DFT code). The gap with vibrations is from one snapshot, so its difference from the gap at rest is noisy. A gap is at Γ. It passes over one filled level for every 20 anions, and up to as many empty ones that are spread over fewer than ten atoms. The optical permittivity is from r²SCAN in VASP.", "check_against_measurements": {"summary": "This method failed its check, against internal photoemission from one group on 12 channels and photoemission from seven groups on silicon. Between channels, a change in the insulator's conduction edge over the channel's valence edge was 0.68 eV off (root mean square), where 0.5 was allowed and predicting no change gives 0.70. A change of insulator was 0.69 eV off for electrons, against 0.64, and 0.87 for holes, against 0.92. Without silica, both were about twice as far off as predicting no change. Against internal photoemission, the conduction edges of insulators other than silica lay 0.5 eV too low on silicon, on average, and 0.5 eV too high on germanium. Barriers for holes were 0.7 eV too high on average, and Al₂O₃'s and HfO₂'s on silicon 0.9 to 2.3 eV too high. Nine of the alloy channels weren't compared, SiGe among them. The channel's gap, which the barrier for electrons subtracts, is unchecked, as are the density, the permittivity and the bonds.", "properties": {}}, "caveats": ["By our own rule, a cell is partly crystallised if its cations' strongest Bragg peak is over half a perfect crystal's. Glassy ones have 0.15 to 0.4 of it, and some lie between.", "The hybrid's gaps of these glasses can miss those of real films by about 2 eV either way. Silica's is 9.9 eV against a measured 8.9 (Afanas'ev and Stesmans, 2000)."], "quench_ps": 13.8, "partly_crystallised": false, "density_g_cm3": 7.784, "optical_permittivity_zz": 4.026, "gap_ev": {"r2scan": 4.01, "hse06": 5.073, "dielectric_dependent_pbe0": 5.827, "dielectric_dependent_pbe0_with_vibrations": 5.684}, "cations": {"Hf": {"anions_around": 6.417, "median_bond_angstrom": 2.116}, "Ta": {"anions_around": 5.667, "median_bond_angstrom": 1.953}}, "largest_force_left_ev_angstrom": 0.05, "structure_from_learned_potential": {"lattice_angstrom": [[11.145, 0.0, 0.0], [0.0, 11.145, 0.0], [0.0, 0.0, 11.145]], "sites_fractional": [["O", 0.6373, 0.4577, 0.9626], ["Ta", 0.8844, 0.4727, 0.105], ["O", 0.8721, 0.1864, 0.3963], ["O", 0.1319, 0.6095, 0.488], ["Ta", 0.112, 0.0228, 0.2294], ["O", 0.7739, 0.3179, 0.6842], ["O", 0.0642, 0.1361, 0.1198], ["Ta", 0.8701, 0.3768, 0.5291], ["O", 0.5073, 0.9356, 0.4206], ["O", 0.9848, 0.1821, 0.8656], ["Hf", 0.9074, 0.8821, 0.8845], ["O", 0.0604, 0.8124, 0.9346], ["O", 0.8532, 0.722, 0.7969], ["O", 0.0584, 0.708, 0.6906], ["O", 0.5071, 0.5417, 0.182], ["Hf", 0.7191, 0.635, 0.6658], ["Hf", 0.7244, 0.9534, 0.1055], ["Ta", 0.727, 0.362, 0.8573], ["O", 0.1102, 0.0971, 0.3843], ["Ta", 0.3133, 0.154, 0.5795], ["O", 0.6758, 0.6532, 0.3703], ["O", 0.3086, 0.9896, 0.5656], ["O", 0.368, 0.1752, 0.4048], ["Hf", 0.546, 0.136, 0.9033], ["O", 0.0588, 0.4183, 0.7694], ["O", 0.7612, 0.7841, 0.5703], ["O", 0.7321, 0.2094, 0.9405], ["O", 0.3598, 0.5306, 0.7371], ["O", 0.8671, 0.5306, 0.5984], ["O", 0.4008, 0.3365, 0.2371], ["O", 0.2056, 0.1744, 0.7189], ["O", 0.7159, 0.3399, 0.4608], ["Hf", 0.9005, 0.1885, 0.0369], ["O", 0.5523, 0.0077, 0.1763], ["O", 0.5652, 0.9041, 0.6722], ["O", 0.3583, 0.5261, 0.4524], ["O", 0.0324, 0.5292, 0.1609], ["O", 0.5808, 0.283, 0.7877], ["O", 0.7953, 0.9536, 0.4357], ["O", 0.2908, 0.7695, 0.6461], ["Ta", 0.147, 0.7626, 0.5604], ["Hf", 0.6015, 0.6856, 0.207], ["Hf", 0.9881, 0.5867, 0.8003], ["O", 0.4826, 0.3639, 0.5184], ["O", 0.4367, 0.0081, 0.8541], ["O", 0.0497, 0.8859, 0.4987], ["Ta", 0.3242, 0.6003, 0.9067], ["O", 0.7801, 0.949, 0.7697], ["Ta", 0.3263, 0.365, 0.3931], ["Ta", 0.0612, 0.2563, 0.7401], ["O", 0.758, 0.5799, 0.1303], ["O", 0.9027, 0.0389, 0.6088], ["O", 0.6682, 0.1212, 0.5872], ["O", 0.6497, 0.3459, 0.1909], ["O", 0.2844, 0.7971, 0.4199], ["O", 0.1437, 0.8618, 0.158], ["O", 0.6111, 0.4796, 0.6519], ["Ta", 0.4509, 0.5297, 0.597], ["Hf", 0.1037, 0.6937, 0.0593], ["O", 0.8813, 0.3203, 0.1833], ["O", 0.2404, 0.3068, 0.5299], ["O", 0.5212, 0.6813, 0.5777], ["Hf", 0.4283, 0.8498, 0.5626], ["O", 0.6341, 0.9828, 0.9542], ["O", 0.1518, 0.5903, 0.9015], ["O", 0.282, 0.6887, 0.0565], ["O", 0.951, 0.4332, 0.3936], ["Hf", 0.5338, 0.8558, 0.8614], ["O", 0.8133, 0.8064, 0.0114], ["O", 0.7983, 0.5189, 0.8107], ["O", 0.878, 0.0135, 0.0069], ["O", 0.3935, 0.4705, 0.9856], ["O", 0.727, 0.8294, 0.2336], ["O", 0.7743, 0.1188, 0.1751], ["Ta", 0.4653, 0.0482, 0.3095], ["O", 0.1805, 0.6609, 0.2541], ["Ta", 0.7343, 0.2389, 0.2923], ["O", 0.9633, 0.9621, 0.28], ["Ta", 0.0697, 0.5527, 0.3425], ["O", 0.8825, 0.3711, 0.9644], ["O", 0.9344, 0.6, 0.9795], ["O", 0.4489, 0.7766, 0.2349], ["O", 0.1842, 0.4179, 0.3238], ["O", 0.3983, 0.7422, 0.8629], ["Ta", 0.7377, 0.9644, 0.6114], ["Ta", 0.4983, 0.3904, 0.1097], ["Ta", 0.2878, 0.7956, 0.2527], ["Hf", 0.804, 0.7698, 0.385], ["O", 0.6284, 0.6985, 0.8047], ["Hf", 0.7373, 0.653, 0.9467], ["O", 0.4592, 0.1792, 0.6465], ["O", 0.5977, 0.7483, 0.0272], ["O", 0.9459, 0.6741, 0.3403], ["O", 0.4806, 0.2352, 0.0268], ["O", 0.9875, 0.2656, 0.5897], ["Ta", 0.6075, 0.279, 0.6102], ["O", 0.5987, 0.1608, 0.3461], ["Ta", 0.9529, 0.0399, 0.4466], ["O", 0.3002, 0.9848, 0.2556]]}, "structure_after_r2scan": {"lattice_angstrom": [[11.311, 0.2, 0.045], [0.2, 11.065, 0.041], [0.045, 0.041, 11.089]], "sites_fractional": [["O", 0.6397, 0.4578, 0.9634], ["Ta", 0.8881, 0.4719, 0.1102], ["O", 0.8688, 0.1911, 0.4033], ["O", 0.1351, 0.608, 0.4888], ["Ta", 0.1136, 0.027, 0.2305], ["O", 0.7767, 0.3149, 0.6808], ["O", 0.0626, 0.1389, 0.1185], ["Ta", 0.8681, 0.3653, 0.5205], ["O", 0.507, 0.9299, 0.4186], ["O", 0.9866, 0.1811, 0.8645], ["Hf", 0.9072, 0.8828, 0.879], ["O", 0.0549, 0.8054, 0.9364], ["O", 0.857, 0.7204, 0.7931], ["O", 0.0643, 0.7053, 0.6936], ["O", 0.5122, 0.5421, 0.1739], ["Hf", 0.721, 0.6296, 0.6619], ["Hf", 0.7178, 0.9563, 0.0953], ["Ta", 0.7328, 0.3622, 0.8597], ["O", 0.1055, 0.1012, 0.3851], ["Ta", 0.3271, 0.1656, 0.5933], ["O", 0.6742, 0.6549, 0.368], ["O", 0.3153, 0.0032, 0.5694], ["O", 0.3739, 0.1776, 0.4111], ["Hf", 0.5278, 0.1358, 0.8815], ["O", 0.0562, 0.4182, 0.7664], ["O", 0.7538, 0.7826, 0.5668], ["O", 0.7403, 0.2123, 0.9424], ["O", 0.3561, 0.5328, 0.7324], ["O", 0.8555, 0.5229, 0.5842], ["O", 0.4041, 0.3357, 0.2346], ["O", 0.213, 0.1781, 0.7261], ["O", 0.7106, 0.3405, 0.4586], ["Hf", 0.8992, 0.1869, 0.0377], ["O", 0.5485, 0.0076, 0.1739], ["O", 0.56, 0.9071, 0.675], ["O", 0.3677, 0.5257, 0.4439], ["O", 0.0345, 0.5272, 0.1646], ["O", 0.5883, 0.2966, 0.7897], ["O", 0.7993, 0.9538, 0.4344], ["O", 0.2887, 0.7795, 0.6497], ["Ta", 0.1508, 0.762, 0.5631], ["Hf", 0.6004, 0.6861, 0.2054], ["Hf", 0.9933, 0.5879, 0.808], ["O", 0.4776, 0.3548, 0.5315], ["O", 0.422, 0.0022, 0.8631], ["O", 0.055, 0.8911, 0.5068], ["Ta", 0.3224, 0.6007, 0.9046], ["O", 0.7737, 0.9459, 0.7686], ["Ta", 0.3292, 0.3657, 0.3922], ["Ta", 0.0635, 0.2552, 0.7402], ["O", 0.7576, 0.5791, 0.1298], ["O", 0.8958, 0.0338, 0.61], ["O", 0.6637, 0.1203, 0.5855], ["O", 0.6451, 0.3372, 0.1893], ["O", 0.2813, 0.7974, 0.4207], ["O", 0.1457, 0.8643, 0.1581], ["O", 0.6103, 0.483, 0.6449], ["Ta", 0.4504, 0.5318, 0.5946], ["Hf", 0.1048, 0.6903, 0.0645], ["O", 0.8735, 0.3185, 0.1875], ["O", 0.246, 0.3134, 0.5355], ["O", 0.5139, 0.6846, 0.5753], ["Hf", 0.4278, 0.855, 0.5668], ["O", 0.6278, 0.9935, 0.9431], ["O", 0.1521, 0.5837, 0.9078], ["O", 0.2798, 0.6893, 0.055], ["O", 0.9573, 0.4299, 0.3923], ["Hf", 0.5306, 0.8539, 0.8657], ["O", 0.8082, 0.8101, 0.0026], ["O", 0.8031, 0.5178, 0.8089], ["O", 0.8758, 0.0125, 0.0032], ["O", 0.3955, 0.4713, 0.9816], ["O", 0.7258, 0.8309, 0.2271], ["O", 0.7745, 0.1124, 0.1773], ["Ta", 0.4631, 0.0471, 0.3094], ["O", 0.1787, 0.661, 0.2553], ["Ta", 0.7293, 0.2323, 0.2938], ["O", 0.9688, 0.9642, 0.283], ["Ta", 0.0703, 0.5519, 0.3457], ["O", 0.889, 0.3728, 0.9687], ["O", 0.9332, 0.6005, 0.9836], ["O", 0.4452, 0.775, 0.2326], ["O", 0.1882, 0.4165, 0.324], ["O", 0.4027, 0.737, 0.8617], ["Ta", 0.736, 0.9608, 0.6099], ["Ta", 0.5009, 0.3887, 0.1052], ["Ta", 0.2854, 0.7946, 0.2527], ["Hf", 0.7986, 0.771, 0.3799], ["O", 0.6336, 0.6997, 0.8035], ["Hf", 0.7414, 0.6545, 0.9441], ["O", 0.4662, 0.1752, 0.6807], ["O", 0.5994, 0.7571, 0.0263], ["O", 0.9442, 0.6752, 0.3426], ["O", 0.4812, 0.2382, 0.0139], ["O", 0.9903, 0.2571, 0.5897], ["Ta", 0.6123, 0.281, 0.6154], ["O", 0.5974, 0.1532, 0.346], ["Ta", 0.9547, 0.0387, 0.4484], ["O", 0.2992, 0.9867, 0.257]]}, "run_times": ["r²SCAN and HSE06 on the channel's crystal in our DFT code (8 atoms): 55 s on 16 vCPUs (Intel Xeon).", "melt, quench and vibrations of the glass with PET-MAD, 6 runs (99 atoms): 2,014 to 2,420 s each on 4 vCPUs (AMD EPYC).", "r²SCAN relaxation of the glass in our DFT code, 6 runs (99 atoms): 110 to 450 s each on 16 vCPUs (AMD EPYC, Intel Xeon).", "levels of the glass in our DFT code, once with HSE06 and twice with dielectric-dependent PBE0, 6 runs (99 atoms): 310 to 580 s each on 16 vCPUs (AMD EPYC, Intel Xeon).", "melt and quench of the insulator on the channel with PET-MAD, 10 runs (236 atoms): 723 to 1,510 s each on 16 vCPUs (AMD EPYC).", "r²SCAN relaxation of the stack in our DFT code, 10 runs (236 atoms): 329 to 1,243 s each on 16 vCPUs (Intel Xeon)."]}